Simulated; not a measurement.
{"formula": "Ni2Pt", "space_group": "C2/m", "property": "surface energy and work function", "of": {"face": "(0 0 1)", "termination": "half a plane of Ni, with Pt at 0.88 Å beneath it as cut"}, "method": {"name": "r²SCAN on a slab", "program": "dft", "known_error": "In our r²SCAN tests on four faces of Fe and Ni, work functions were 0.25 to 1.0 eV too low, and Fe's mean surface energy matched measurement; other magnets' are untested."}, "notes": ["The slab was started in the crystal's magnetic order, and no other was tried at the face.", "The surface stress is rough: in our test on one face of a metal, it went from 0.8 to 1.9 N/m with the mesh and the thickness.", "The moments are sizes, for each element's outermost atoms, however deep those lie. Each is within a sphere whose radius is about 0.4 of its atom's shortest bond, so a change in that bond at the face changes the value by that alone.", "The cut leaves half of one plane on each side, and a face that ends in a whole plane can have very different values.", "The cut breaks 33.4 Ni–Pt (2.58 to 2.64 Å), 20.0 Ni–Ni (2.59 to 2.63 Å) and 13.4 Pt–Pt (2.72 Å) bonds per nm², for the two new faces together.", "The slab is bare and stoichiometric. A learned potential (PET-OMat) chose its cut and starting positions, from which r²SCAN relaxed it. A reconstruction may have been missed, and no other thickness was tried.", "The values leave out spin–orbit coupling.", "The remaining notes are on the crystal's structure and ground state.", "r²SCAN can give a metal moments that are too large, or that the real one lacks, and can choose the wrong order."], "values": {"surface_energy_J_per_m2": 2.22, "work_function_eV": 4.81, "tensile_surface_stress_averaged_over_directions_N_per_m": 1.9, "outer_atoms_move_out_from_slab_middle_A": {"Ni": -0.32}, "moment_within_spheres_of_topmost_atoms_μB": {"Ni": 1.01, "Pt": 0.39}, "their_moment_within_spheres_in_the_crystal_μB": {"Ni": 0.89, "Pt": 0.38}}, "structure": {"cell": {"a": 8.098, "b": 3.696, "c": 5.171, "beta": 107.14}, "sites": [["Ni", "2a", 0, 0, 0], ["Ni", "2c", 0, 0, 0.5], ["Ni", "4i", 0.3316, 0, 0.1641], ["Pt", "4i", 0.34, 0, 0.6791]], "relaxed_in": "r²SCAN", "starting_structure": "a calculated one from the Alexandria database", "slab": {"atoms": 36, "thickness_A": 14.8, "surface_cell": {"a": 4.45, "b": 6.87, "gamma": 101.6}}}, "ground_state": {"method": "r²SCAN", "program": "dft", "energy_above_hull_meV_per_atom": 9, "magnetic_order": "ferromagnetic"}, "notes_on_the_results": {"notes": ["Another cut of this face gives 2.26 J/m², as the mean of its two sides.", "Another cut of this face gives 2.31 J/m²."]}, "run_times": {"this_property": ["The learned potential PET-OMat, first guess at the structure, which DFT may not use (6 atoms): 11 s on 4 vCPUs (AMD EPYC).", "The learned potential PET-OMat, screening and relaxations of candidate slabs, 3 runs (at most 96 atoms): from 22 s (1 face) to 2.6 min (15 faces) on 16 vCPUs, summing to 3.5 min.", "r²SCAN relaxation in a fixed cell, 6 runs (spin-polarised, cell with vacuum): from 30 s (18 atoms, 70 k-points, 4 steps) to 6.8 min (36 atoms, 35 k-points, 4 steps) on 16 vCPUs, summing to 23 min.", "r²SCAN single point, 11 runs (spin-polarised): from 27 s (6 atoms, 3,150 k-points) to 5.6 min (36 atoms, 104 k-points, cell with vacuum) on 16 vCPUs, summing to 23 min.", "Together these used 13 vCPU-hours.", "These runs were for 6 cuts of its faces together."]}}